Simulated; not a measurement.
{"formula": "LiMg3Zn", "space_group": "Cmcm", "property": "plasma frequency and Fermi velocity", "method": {"name": "r²SCAN", "program": "The DFT code and BoltzTraP2 26.3.1", "known_error": "In our tests on 28 metals, its plasma frequencies missed the measured ones by 13% in the median and were mostly too high, most of all in the magnets Fe and FeSn, at 1.7 and 2.6 times the measured."}, "notes": ["BoltzTraP2 interpolated the bands from 1283 irreducible k-points. The sums over the Fermi surface are at 300 K, without spin–orbit coupling. The plasma frequency is Drude's, unscreened. All electrons are taken to have one mean free path λ, which isn't calculated. Correlations that make electrons heavier are left out."], "values": {"plasma_frequency_eV": 5.85, "rms_fermi_velocity_1e5_m_per_s": 10.2, "resistivity_times_mean_free_path_1e-16_ohm_m2": 15.4, "lowest_plasma_frequency_eV": 5.48, "highest_plasma_frequency_eV": 6.04, "resistivity_times_mean_free_path_along_best_axis_1e-16_ohm_m2": 14.5, "resistivity_times_mean_free_path_along_worst_axis_1e-16_ohm_m2": 17.4}, "structure": {"cell": {"a": 4.682, "b": 17.114, "c": 4.678}, "sites": [["Li", "4c", 0, 0.1558, 0.25], ["Mg", "4c", 0, 0.5602, 0.25], ["Mg", "4c", 0, 0.7505, 0.25], ["Mg", "4c", 0, 0.9402, 0.25], ["Zn", "4c", 0, 0.3446, 0.25]], "relaxed_in": "r²SCAN", "starting_structure": "a calculated one from the Alexandria database"}, "ground_state": {"method": "r²SCAN", "program": "dft", "energy_above_hull_meV_per_atom": 13, "magnetic_order": "none"}, "notes_on_the_results": {"notes": ["The plasma frequency is 6.04 eV along a, 6.00 along c and 5.48 along b, with a root mean square of 5.85. On their own k-mesh, these sums have 0.24 states per eV and atom at the Fermi level.", "The resistivity times λ is 14.5 × 10⁻¹⁶ Ω m² along a, 14.6 along c and 17.4 along b, with a harmonic mean of 15.4."]}, "run_times": {"this_property": ["r²SCAN single point with band energies, 7 runs (10 atoms, 280 k-points): from 7 s (bands at 84 k-points) to 26 s (bands at 1,283 k-points) on 16 vCPUs, summing to 77 s.", "BoltzTraP2, band interpolation and Boltzmann transport, 4 runs (10 atoms, 6 bands): from 13 s (484 irreducible k-points) to 26 s (84 irreducible k-points) on 4 vCPUs (AMD EPYC), summing to 81 s.", "Together these used 26 vCPU-minutes."]}}